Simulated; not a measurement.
{"film": "amorphous In–Ga–Zn oxide (In:Ga:Zn = 4:1:1)", "defect": "an oxygen vacancy", "method": "Plane-wave PAW DFT in VASP 6.6.1, with the potentials In_d, Ga_d_GW, Zn, O and H, at 450 eV, in a periodic amorphous cell of about 72 metal atoms, made self-consistent at the one k-point (¼, ¼, ¼). Each run begins with a rough one in PBEsol, which in a charged cell gives a BRMIX warning, as it starts from neutral atoms. Every run is a single point at a structure that r²SCAN relaxed in our DFT code, in a cell that a learned potential had quenched. A defect's structure is a minimum from a search about one site. It needn't be the lowest there, nor its charge the stable one. The cell has one defect for about 100 O, and a uniform background cancels any charge. Its O are matched to the perfect film's by the least movement, which also names any vacant site, and a distance from the defect is from the nearest of that site and its H. The O K edge is the absorption of X-rays by one O's 1s electron, in the dipole approximation, as the mean of three polarisations. The cell is made self-consistent, without spin, with a whole 1s electron or half of one taken from that O and from the cell, in the meta-GGA r²SCAN or LAK. With that density held, the empty levels are found at four special k-points. A line's energy is its level, plus the cost in total energy of the whole hole in the same functional, plus one constant for each method, which puts crystalline ZnO's highest peak at 537.6 eV, the median of seven published spectra, which span 1.1 eV. Lines are Gaussians, 1 eV wide at half height, and there are no vibrations or excitations of a second electron. Everything is for 528 to 548 eV. The edge is where the cross-section first reaches 0.25 Mb, the mean energy is weighted by it, and a peak is a maximum that stands out by 3% of the highest. An initial-state shift is the depth of r²SCAN's 1s level with no hole, less the mean in the perfect cell. For that, the levels of the half of the atoms that lie furthest from the defect are aligned with the perfect cell's. The O is the hydroxyl's, or at a vacancy the one within 4 Å whose level the vacancy changes most, up or down. It's compared with the O at the same site of the perfect film. A film's spectrum would be the mean over all its O. The initial-state shifts aren't corrected for the charged defect's periodic images or background. In, Ga and Zn count as bonded to O within 2.65, 2.35 and 2.5 Å, and to H within 2.45, 2.2 and 2.25, and H to O within 1.3.", "film's_making": "The film is modelled by 7 cubic, periodic and stoichiometric cells of 174 atoms, with no surface and no hydrogen of their own. A learned potential cooled each from a melt, at 10 K/ps from 1,900 to 700 K, at no pressure. 1 more of this film's cells was dropped for beginning to crystallise. r²SCAN relaxed the cells to zero pressure, though a cube keeps a shear stress of about 1 GPa, and aged them: it put a vacancy (neutral, and +2) or a proton at each O, or a hydride beside each metal atom, relaxed, undid that and relaxed again, and kept any form that was over 0.04 eV lower with no O–O or metal–metal bond. A wider search can still find lower ones. A sputtered or ALD film isn't made so, and its structure may differ.", "known_errors": "At three sites in r²SCAN with a whole hole, a 3×3×3 mesh in place of the four k-points changed the cross-section by 1% on average, and moved the edge and peaks by at most 0.1 eV, though a faint peak can come or go. No larger cell was tried, and no second code has repeated a spectrum.", "lab_check": "Six measured peaks of crystalline β-Ga₂O₃, In₂O₃ and Mg(OH)₂ were compared with our nearest ones. On the scale that we had fixed beforehand, from the highest peaks of ZnO and MgO, r²SCAN's with a whole hole were 1.0 eV off on average, or 30% of the peaks' spacing, which misses our bar of 15%. That matched different peaks of MgO, so after seeing the spectra we set the scale here on ZnO alone. On it the miss is 0.5 eV (15%) with a whole hole in either functional, which is no fresh test. Half a hole does as well on the oxides, but gives no separate first peak in the hydroxide. The heights weren't checked, and we found no measured spectrum of a film like these or of a defect.", "series": "O K edges: oxygen vacancies in amorphous In–Ga–Zn oxide (In:Ga:Zn = 4:1:1)", "cell": {"name": "cell 3, site 165", "atoms_with_no_defect": "In48 Ga12 Zn12 O102", "side_Å": 13.18, "film's_density_g/cm³": 6.37}, "charge": "+2", "metals_about_the_vacant_site_in_the_perfect_film": "In3Ga", "atoms_within_4_Å_of_the_defect_or_described_below,_by_their_numbers_in_this_cell,_xyz_in_Å": "the vacant site: 0.00 0.00 0.00; O 156: -1.45 -0.27 -1.08; O 82: 1.33 1.31 -0.90; Ga 53: -0.03 0.65 -1.97; In 38: -0.37 1.35 2.06; In 15: 1.89 -1.22 1.12; In 21: -1.80 -1.72 0.78; O 144: 0.13 -2.39 1.19; O 88: -1.97 0.02 1.81; Zn 65: -2.32 1.46 -0.71; O 137: 1.31 0.18 2.66; O 107: -1.38 2.55 0.65; O 130: 2.10 -1.98 -0.84; O 131: -0.92 2.30 -2.09; In 44: 0.29 3.28 -0.46; O 100: 0.40 -0.53 -3.27; O 140: 1.24 2.78 1.55; O 154: 3.36 0.27 0.84; In 12: 0.42 -3.37 -0.79; O 143: -1.65 -2.96 -0.98; Ga 57: 2.74 1.66 1.95; In 43: 3.41 1.06 -1.24; In 2: -2.12 -1.78 -2.68", "O": "atom 88", "is": "the most changed O within 4 Å", "neighbours_(and_how_many_O_each_metal_has)": "In at 2.03 Å (5 O), In at 2.09 Å (5 O), In at 2.19 Å (6 O)", "from_the_defect_Å": 2.68, "in_the_perfect_film": "In at 2.06 Å (6 O), In at 2.08 Å (6 O), In at 2.11 Å (6 O)", "moved_from_there_Å": 0.19, "initial-state_shift_in_r²SCAN_eV": -0.06, "of_which_the_change_from_the_perfect_film_eV": 0.63, "absorption_in_the_perfect_film": {"cross-section_in_Mb_at_every_0.5_eV_from_528_eV": {"r²SCAN, whole hole": "0.00 0.00 0.00 0.00 0.02 0.06 0.17 0.33 0.49 0.68 0.73 0.69 0.63 0.59 0.57 0.59 0.63 0.73 0.77 0.77 0.81 0.85 0.89 0.84 0.74 0.61 0.49 0.41 0.36 0.32 0.29 0.29 0.30 0.30 0.27 0.26 0.29 0.29 0.28 0.28 0.29", "r²SCAN, half a hole": "0.00 0.00 0.01 0.02 0.06 0.13 0.22 0.33 0.50 0.66 0.75 0.75 0.69 0.62 0.61 0.59 0.62 0.75 0.83 0.89 0.92 0.98 1.08 1.13 1.05 0.86 0.68 0.57 0.48 0.40 0.37 0.36 0.37 0.33 0.31 0.34 0.33 0.31 0.31 0.31 0.31", "LAK, whole hole": "0.00 0.00 0.00 0.00 0.02 0.07 0.18 0.32 0.48 0.66 0.71 0.68 0.64 0.62 0.59 0.56 0.59 0.72 0.76 0.74 0.76 0.81 0.85 0.80 0.71 0.59 0.49 0.41 0.36 0.32 0.29 0.29 0.30 0.30 0.28 0.26 0.29 0.28 0.27 0.28 0.28"}, "peaks_in_eV_(and_Mb)": {"r²SCAN, whole hole": "532.9 (0.73), 539.0 (0.89)", "r²SCAN, half a hole": "533.3 (0.76), 539.5 (1.13)", "LAK, whole hole": "532.9 (0.71), 539.0 (0.85)"}, "edge_eV": {"r²SCAN, whole hole": 531.25, "r²SCAN, half a hole": 531.14, "LAK, whole hole": 531.25}, "mean_energy_eV": {"r²SCAN, whole hole": 538.27, "r²SCAN, half a hole": 538.47, "LAK, whole hole": 538.27}}, "absorption_with_the_defect": {"cross-section_in_Mb_at_every_0.5_eV_from_528_eV": {"r²SCAN, whole hole": "0.00 0.00 0.00 0.01 0.06 0.17 0.40 0.68 0.68 0.59 0.51 0.49 0.50 0.56 0.61 0.59 0.63 0.75 0.78 0.71 0.75 0.86 0.82 0.68 0.61 0.57 0.48 0.40 0.36 0.35 0.34 0.33 0.32 0.30 0.28 0.27 0.27 0.28 0.29 0.30 0.31", "r²SCAN, half a hole": "0.00 0.00 0.01 0.03 0.10 0.24 0.49 0.67 0.73 0.68 0.60 0.57 0.57 0.59 0.61 0.61 0.65 0.79 0.84 0.83 0.96 1.03 0.94 0.88 0.88 0.79 0.64 0.52 0.46 0.45 0.42 0.40 0.37 0.34 0.32 0.31 0.32 0.32 0.32 0.33 0.34", "LAK, whole hole": "0.00 0.00 0.00 0.02 0.08 0.21 0.46 0.67 0.61 0.53 0.48 0.47 0.51 0.60 0.63 0.57 0.60 0.73 0.76 0.68 0.72 0.81 0.77 0.65 0.59 0.55 0.48 0.41 0.37 0.35 0.33 0.32 0.31 0.29 0.28 0.27 0.27 0.28 0.28 0.30 0.31"}, "peaks_in_eV_(and_Mb)": {"r²SCAN, whole hole": "531.7 (0.71), 536.8 (0.79), 538.6 (0.87)", "r²SCAN, half a hole": "532.0 (0.73), 538.4 (1.03)", "LAK, whole hole": "531.6 (0.67), 534.9 (0.63), 536.8 (0.77), 538.6 (0.82)"}, "edge_eV": {"r²SCAN, whole hole": 530.72, "r²SCAN, half a hole": 530.52, "LAK, whole hole": 530.61}, "mean_energy_eV": {"r²SCAN, whole hole": 538.11, "r²SCAN, half a hole": 538.23, "LAK, whole hole": 538.09}}, "change_from_the_perfect_film_eV": {"edge": {"r²SCAN, whole hole": -0.53, "r²SCAN, half a hole": -0.62, "LAK, whole hole": -0.63}, "mean energy": {"r²SCAN, whole hole": -0.16, "r²SCAN, half a hole": -0.24, "LAK, whole hole": -0.18}}, "run_times": ["r²SCAN ground state, with core levels and field gradients, in VASP, 2 runs (173 to 174 atoms): 516 to 561 s each on 16 vCPUs (AMD EPYC).", "r²SCAN single point with a core hole, and its absorption at that density, in VASP, 2 runs (173 to 174 atoms): 1,541 to 2,632 s each on 16 vCPUs (AMD EPYC, Intel Xeon).", "r²SCAN single point with half a core hole, and its absorption at that density, in VASP, 2 runs (173 to 174 atoms): 2,611 to 3,843 s each on 16 vCPUs (Intel Xeon).", "LAK single point with a core hole, and its absorption at that density, in VASP, 2 runs (173 to 174 atoms): 1,575 to 3,239 s each on 16 vCPUs (AMD EPYC).", "LAK ground state, with core levels and field gradients, in VASP, 2 runs (173 to 174 atoms): 641 to 1,294 s each on 16 vCPUs (Intel Xeon)."]}